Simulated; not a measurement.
{"film": "amorphous In–Sn–Zn oxide (In:Sn:Zn = 3:1:2)", "defect": "one H in an oxygen vacancy", "series": "Single H atoms in oxygen vacancies in amorphous In–Sn–Zn oxide (In:Sn:Zn = 3:1:2), from site to site", "method": "Plane-wave PAW DFT in our DFT code, at the one k-point (¼, ¼, ¼) and at the film's own fixed lattice. r²SCAN found the structures, with the middle of a smooth cutoff at 330 eV in the searches and then at 540 eV. HSE06, DD-PBE0 and HISS are single points at those structures, at 510 eV. DD-PBE0 has 1/ε∞ = 0.251 of exact exchange, by the film's calculated ε∞, and HISS is a double range-separated hybrid. An even number of electrons was relaxed without spin, and then tested for a lower magnetic state in r²SCAN, but in the hybrids only at saddles with a narrow gap. \"HSE06, relaxed\" is no single point, but has each structure converged again in HSE06. At each charge DFT relaxed starting structures about the site, and for a full shell that stayed there a learned potential proposed more. The lowest form at the site was taken, which needn't be the lowest in the cell. Where hops were searched, it then settled, step by step, into any lower minimum that it reaches with its electrons kept, either over less than 0.2 eV or, if that minimum is no hop away, by a way no higher than its lowest hop. Values are for the settled form unless they say otherwise. Only forms with the H on metal were searched, and a hydroxyl beside trapped electrons may lie lower, as one did by 1.1 eV in r²SCAN in a cell of amorphous SnO₂. Further electrons count as the defect's if a metal within 4.2 Å of the H has a good share of them, so their trap may be a new bond beside it. Some starts at −1 moved metals, an O or the H by 1 to 3 Å to make room for one, and how fast such a form arises is unknown. The learned potential followed up only the first round of those starts, and only where that gave a new or lower form. A formation energy has the Fermi level at the conduction edge, counts O from ½O₂ and H from ½H₂ at rest, and has Kumagai and Oba's correction for a charge's images. A level (q/q′) is the Fermi level at which those charges tie. Levels are counted from the same method's conduction edge in the perfect cell, with its atoms at rest, so a negative one is in the gap and a positive one in the band. That edge is at Γ, from a 2×2×2 mesh. Electrons that spread over more than a quarter of the atoms are the band's, and give no value. Atoms' shares and charges, lengths and harmonic wavenumbers are r²SCAN's. A free energy adds the ideal gas and three modes for each atom that comes or goes, and no other change in the film's vibrations or edges. To see whether the glass itself had relaxed, each full shell's form was undone, with any missing O put back in the best of up to 25 holes. A form one hop away wasn't, and may include such a gain. It's the end of one of the lowest few hops, and others may end lower. A metal counts as bonded to O and to H within 2.65 and 2.45 Å for In, 2.6 and 2.35 Å for Sn and 2.5 and 2.25 Å for Zn. A bond to O is broken or made if it passes that by 0.15 Å on both sides. Coordinates are in Å from the O, the vacant site, the H or the middle of two H.", "film's_making": "The film is modelled by 6 cubic and periodic cells of 145 atoms, with no surface and no hydrogen of their own. They're fully oxidised (In at +3, Sn at +4, Zn at +2), so no cation dopes them, and they have no carriers. A learned potential cooled each from a melt, at 30 K/ps from 1,900 to 700 K, at no pressure. Its cations began mixed at random, and cells so small can't show whether they would separate. r²SCAN relaxed the cells to zero pressure, though a cube keeps a shear stress, mostly of 1 to 2 GPa, and aged them: it put a vacancy (neutral, and +2) or a proton at each O, or a hydride beside each metal atom, relaxed, undid that and relaxed again, and kept forms that were over 0.04 eV lower with no O–O or metal–metal bond. A wider search can still find lower ones. A sputtered or ALD film isn't made so, and its structure may differ.", "known_errors": "A random sample of defects was repeated, across some tens of amorphous oxides of In or Sn with various other cations. At the same structures, 34 r²SCAN levels differed in VASP by 0.03 eV, and 70 formation energies by 0.05 (root mean squares; 2 and 4% of the gap). From each method's conduction edge, 136 levels lay on average 0.53 eV higher in r²SCAN than in the RPA with G₀W₀'s edge, and 0.38 higher in HSE06 (20 and 14% of G₀W₀'s gap). DD-PBE0's and HISS's differed from the RPA's by 2 and 4% of it (root mean squares), though their gaps are 19 and 23% wider. None of those was a one-electron level, or that of a hydroxyl's own search. The following tests are of the same methods in amorphous In–Ga–Zn oxides, and not in this film. At 34 sites r²SCAN's search was repeated with twice the effort and another seed. Of their 60 forms, 49 kept their energy within 0.05 eV. Seven came out lower, by up to 0.4 eV (about 30% of r²SCAN's gap), and four higher, by up to 0.75. Forms in five compositions were relaxed again in cells eight times as large, in r²SCAN at the lower cutoff and with no new search. Some bare vacancies then gave their electrons to the band, and fell by 0.4 to 1.5 eV (30% of r²SCAN's gap or more), so the small cell can hold forms that a film wouldn't. They were all three neutral ones whose filled level lay within 0.3 eV of the conduction edge, three of 13 from there to 0.7, and seven of nine at +1 within 0.6, but none of 13 deeper forms. With electrons kept at the defect, 39 levels moved by 0.05 eV (root mean square; 4% of that gap), and 81 formation energies by 0.06, but 20 others, in which more than five atoms move over 0.5 Å, by 0.18 (15%). Those tests were made before starts that rearrange the film were added at −1. With about twice the starts, that form's energy then stayed within 0.05 eV at 11 of 16 sites, fell at two, by up to 0.7 eV (about half of r²SCAN's gap), and rose at three, by up to 0.5. In cells eight times as large, 20 forms with two electrons trapped beside one H were relaxed again too. Five of the nine whose filled level lay over r²SCAN's conduction edge or within 0.3 eV of it gave them to the band, but none of 11 deeper ones. With their electrons kept, their levels moved by 0.05 eV (root mean square; 3% of r²SCAN's gap).", "lab_check": "Nothing that this method gives for defects in this film has been checked against measurements. Against six measured amorphous oxides with Sn or Mg, HSE06's gaps were on average 31% too narrow, and HISS's and DD-PBE0's 12 and 15% off (root mean squares). What follows is of the same method in oxides of In, Ga and Zn alone. We found no measured thermodynamic level or formation energy of this defect in an amorphous film, so those and their trends with composition are unchecked. In crystalline ZnO, r²SCAN makes H on an O site a shallow donor, as is observed. Five of hydrogen's harmonic wavenumbers in crystalline ZnO and In₂O₃ were 5.3% from measured ones in r²SCAN (root mean square, with the stretches' anharmonicity taken out), which just misses our bar of 5%. This defect's two were 8% low and 5% high. HSE06's gap of amorphous InGaZnO₄ is 21% under measured ones, and DD-PBE0's and HISS's are 8 to 9% over.", "cell": {"atoms": "In30 Sn10 Zn20 O85", "side_Å": 12.29, "film's_density_g/cm³": 6.55}, "site": "cell 2, site 144 (In2SnZn), an O that was chosen at random, apart from its cell's others", "that_O_in_the_perfect_film": {"its_metals_(and_how_many_O_each_has)": "Zn at 1.98 Å (4 O), Sn at 2.12 Å (6 O), In at 2.16 Å (6 O), In at 2.39 Å (6 O)", "Bader_charge_e": -1.29, "electron's_potential_energy_over_the_mean_at_O_eV": -0.11, "atoms_within_3.5_Å_xyz": "O 0.00 0.00 0.00; Zn -0.59 -1.85 0.41; Sn 1.50 0.86 1.23; In -1.91 1.01 0.11; In 0.26 -0.06 -2.38; O -1.55 0.96 -2.16; O -2.51 -1.25 0.45; O 1.79 -1.40 -1.77; O 2.32 -1.11 1.32; O 1.00 2.67 0.60; O 2.78 1.00 -0.46; O 0.55 0.43 2.99; O -1.97 1.61 2.07; O -1.14 -2.89 -1.14; O 0.88 2.05 -2.57"}, "cell's_gap_eV": {"r²SCAN": 1.05, "HSE06": 2.12, "DD-PBE0": 2.82, "HISS": 3.04, "HSE06, relaxed": 2.2}, "calculated_static_permittivity_in_the_correction": 14.7, "charges": [{"charge": "+1", "starting_structures": "28", "hydrogen_is": "H on metal", "hydrogen": [{"nearest_O_Å": 2.634, "its_metals": "Zn at 1.72 Å (3 O), In at 2.04 Å (5 O)", "Bader_charge_e": -0.48}], "from_the_chosen_site_Å": 0.42, "film's_change": {"furthest_move": "O by 0.56 Å", "move_over_0.5_Å": "1 O", "bonds_broken": "1 In–O", "bonds_made": "2 Zn–O"}, "atoms_within_3.5_Å_xyz": "H 0.00 0.00 0.00; Zn -0.38 -1.68 0.02; In -1.74 1.05 -0.22; Sn 1.94 1.14 1.07; O -2.35 -1.19 0.07; O 1.68 -1.21 -1.87; O 2.49 -0.86 1.06; O 0.82 0.61 2.67; O 1.12 2.65 0.17; O -1.32 0.95 -2.43; O -1.78 1.63 1.73; In 0.35 -0.08 -3.06; O 0.32 -2.96 1.26; O -0.93 -2.71 -1.52; O 3.04 1.12 -0.73; In 1.27 -1.54 2.83", "H's_wavenumbers_cm⁻¹": [1202, 987, 652], "formation_energy_eV": {"r²SCAN": 2.91, "HSE06": 2.83, "DD-PBE0": 3.15, "HISS": 3.4, "HSE06, relaxed": 2.88}, "of_which_the_images'_correction_in_r²SCAN_eV": 0.09, "to_add_for_a_free_energy_eV": {"for its H, against 0.05 bar of H₂": {"100 °C": 0.29, "250 °C": 0.41}, "note": "Those two gases can't be in equilibrium together. In H₂, water sets a far lower potential for O, which wasn't calculated."}}, {"charge": "0", "starting_structures": "10, of which 6 gave electrons to the conduction band", "hydrogen_is": "H on metal", "hydrogen": [{"nearest_O_Å": 2.617, "its_metals": "Zn at 1.76 Å (3 O), In at 1.95 Å (5 O)", "Bader_charge_e": -0.47}], "trapped_electrons": {"of_the_highest_filled_level": "Sn with 4 O has 24% (and gains 0.60 e)"}, "from_the_chosen_site_Å": 0.4, "film's_change": {"furthest_move": "O by 2.22 Å", "move_over_0.5_Å": "4 O, 2 Zn, 1 In and 1 Sn", "bonds_broken": "3 In–O, 1 Sn–O and 3 Zn–O", "bonds_made": "5 In–O and 2 Zn–O"}, "trapped_electrons'_Kohn–Sham_level_eV": {"r²SCAN": 0.1, "HSE06": -0.4, "DD-PBE0": -1.05, "HISS": -0.96, "HSE06, relaxed": -0.47}, "formation_energy_eV": {"r²SCAN": 5.51, "HSE06": 5.43, "DD-PBE0": 5.45, "HISS": 5.94, "HSE06, relaxed": 5.4}}, {"charge": "−1", "starting_structures": "123, of which 87 gave electrons to the conduction band, 4 went to another place or bonding and 3 trapped their charge elsewhere in the film", "hydrogen_is": "H on metal", "hydrogen": [{"nearest_O_Å": 2.56, "its_metals": "Zn at 1.69 Å (3 O), In at 1.91 Å (5 O)", "Bader_charge_e": -0.46}], "trapped_electrons": {"of_the_highest_filled_level": "Sn with 4 O has 32% (and gains 1.12 e)"}, "from_the_chosen_site_Å": 0.44, "film's_change": {"furthest_move": "O by 3.69 Å", "move_over_0.5_Å": "3 O, 2 Zn, 1 Sn and 1 In", "bonds_broken": "2 In–O, 2 Sn–O and 4 Zn–O", "bonds_made": "3 In–O, 1 Sn–O and 4 Zn–O"}, "atoms_within_3.5_Å_xyz": "H 0.00 0.00 0.00; Zn -0.31 -1.66 0.09; In -1.57 1.09 -0.02; O -2.29 -1.11 0.24; Sn 1.73 1.55 1.14; O 1.68 -1.05 -1.76; O 2.46 -0.53 1.16; O -1.27 1.12 -2.28; In 0.38 0.08 -2.94; O -1.72 1.78 1.89; O 0.82 0.79 2.96; O 0.35 -2.82 1.43; O -0.89 -2.73 -1.40; O 3.06 1.41 -0.69; In 1.33 -1.30 2.94", "H's_wavenumbers_cm⁻¹": [1320, 1172, 582], "trapped_electrons'_Kohn–Sham_level_eV": {"r²SCAN": -0.13, "HSE06": -0.68, "DD-PBE0": -1.34, "HISS": -1.24, "HSE06, relaxed": -0.74}, "formation_energy_eV": {"r²SCAN": 5.79, "HSE06": 5.46, "DD-PBE0": 5.17, "HISS": 5.49, "HSE06, relaxed": 5.42}, "of_which_the_images'_correction_in_r²SCAN_eV": 0.01, "to_add_for_a_free_energy_eV": {"note": "Those two gases can't be in equilibrium together. In H₂, water sets a far lower potential for O, which wasn't calculated."}}], "level_(+1/−1)_from_the_conduction_edge_eV": {"r²SCAN": 1.44, "HSE06": 1.31, "DD-PBE0": 1.01, "HISS": 1.04, "HSE06, relaxed": 1.27}, "stable_charge_at_the_conduction_edge,_before_any_hop": {"r²SCAN": "+1", "HSE06": "+1", "DD-PBE0": "+1", "HISS": "+1", "HSE06, relaxed": "+1"}, "those_methods_agree_on_it": true, "formation_energy_of_this_site's_vacancy_with_no_H,_before_any_settling_elsewhere,_by_charge_eV": {"+2": {"r²SCAN": 2.42, "HSE06": 2.63, "DD-PBE0": 3.26, "HISS": 3.77, "HSE06, relaxed": 2.71}, "0": {"r²SCAN": 4.31, "HSE06": 4.0, "DD-PBE0": 4.02, "HISS": 4.39, "HSE06, relaxed": 4.0}}, "energy_of_filling_it_from_H₂,_for_each_H,_with_electrons_at_the_conduction_edge_eV": {"from charge 0 to +1": {"r²SCAN": -1.4, "HSE06": -1.17, "DD-PBE0": -0.87, "HISS": -0.99, "HSE06, relaxed": -1.12}, "from charge +2 to +1": {"r²SCAN": 0.49, "HSE06": 0.21, "DD-PBE0": -0.11, "HISS": -0.37, "HSE06, relaxed": 0.17}}, "notes": ["At charge 0, in r²SCAN, HSE06 and relaxed HSE06, the highest filled level lies over the conduction edge or within 0.6 eV of it, so in a larger cell the band may take its electrons.", "At charge −1, in r²SCAN, the highest filled level lies over the conduction edge or within 0.3 eV of it, so in a larger cell the band may take its electrons.", "At charge −1, a start whose charge was trapped further off, and so doesn't count as this defect's, lay 0.8 eV lower in the search.", "At charge −1, a start in which the vacancy or its H went to another place or bonding lay 0.8 eV lower in the search.", "At charge −1, the film doesn't go back once the defect is undone, but in r²SCAN stays 2.06 eV over where it began."], "note_on_the_runs": "A run of rough relaxations has up to four, with the time of all and the steps of the longest.", "run_times": ["rough r²SCAN relaxations of a search, in our DFT code, 69 runs (145 atoms): 68 to 1,846 s each on 4 vCPUs (AMD EPYC, AMD EPYC 9755, Intel Xeon).", "relaxations with a learned potential, and not DFT, 2 runs (145 atoms): 6 s each on one shared H100.", "r²SCAN relaxation and single point, in our DFT code, 7 runs (145 atoms): 207 to 668 s each on 8 vCPUs (AMD EPYC 9755, Intel Xeon).", "single points in HSE06, DD-PBE0, HISS, with the search for lower states, in our DFT code, 5 runs (145 atoms): 41 to 135 s each on one H100.", "HSE06 relaxation and single point, in our DFT code, 5 runs (145 atoms): 24 to 64 s each on one H100.", "r²SCAN force constants by finite differences, in our DFT code, 3 runs (145 atoms): 217 to 456 s each on 8 vCPUs (AMD EPYC 9755, Intel Xeon).", "the molecule O₂ in each method, in our DFT code (2 atoms): 559 s on 8 vCPUs (Intel Xeon).", "the molecule H₂ in each method, in our DFT code (2 atoms): 128 s on 8 vCPUs (AMD EPYC).", "single points in r²SCAN, HSE06, DD-PBE0, HISS, with the search for lower states, in our DFT code (145 atoms): 120 s on one H100.", "single points in HSE06, with the search for lower states, in our DFT code (145 atoms): 35 s on one H100."]}